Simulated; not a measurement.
{"formula": "V2O5", "space_group": "C2/c", "property": "band gap's change with temperature", "method": {"name": "the non-adiabatic theory of Allen, Heine and Cardona, with r²SCAN's electrons and harmonic phonons from displaced atoms in a supercell", "program": "VASP 6.6.1, with our DFT code for the Born charges and the electronic permittivity; UPET 0.3.1 for the learned potentials; phonopy 4.13.0 to test the phonons; and our own scripts for the force constants, the longest polar waves and Fröhlich's estimate", "known_error": "In our tests on tetrahedral group IV, III–V and II–VI semiconductors, 12 slopes near 300 K were typically 12% off measurement, mostly too gentle, and 15 zero-point shifts 40% off (most against the values in Miglio et al., arXiv:2011.12765), mostly too large in size, but other crystals may err far more: in LiH the method missed nearly all of the gap's measured fall from 0 to 300 K."}, "notes": ["The phonons were calculated in one supercell, of 112 atoms and with one wave vector for its electrons, and interpolated to a mesh of 16×16×18, with a correction for longer polar waves.", "A broadening of the levels by 20 meV leaves the polar phonons' part of the slope unsure by about 20%, and usually too steep.", "Each shift, and each change of the cell, is from the static crystal, whose atoms are at rest. A band edge's shift is positive upward in energy. The edges' wave vectors are the ground state's, and a real or warm crystal may order its valleys otherwise. Excitons, spin–orbit coupling and the phonons' anharmonicity are left out.", "Fröhlich's binding, αħω, is what the field of the polar phonons alone would give a carrier at its band edge, and is only for comparison. Its mass is the square of the mean of √m over directions and over the edge's bands, a polar phonon's energy from the edge.", "A band edge's k is in the reciprocal vectors of the cell that is given.", "The remaining notes are on the crystal's structure and ground state.", "A real form can lie above another if it is made at high pressure or temperature. DFT can also misrank two forms, as r²SCAN puts rutile above anatase, and hcp Co above bcc.", "The gap in r²SCAN is typically 20 to 30% too narrow, by our tests."], "caution": "Some of these results are doubtful; see the notes after them.", "values": {"slope_at_300_K_meV_per_K": null, "zero_point_shift_meV": null, "shift_at_300_K_meV": null}, "structure": {"cell": {"a": 11.847, "b": 4.646, "c": 5.343, "beta": 103.85}, "sites": [["V", "8f", 0.1413, 0.2388, 0.24], ["O", "4e", 0, 0.1147, 0.25], ["O", "8f", 0.1094, 0.4375, 0.982], ["O", "8f", 0.2039, 0.0681, 0.6326]], "relaxed_in": "r²SCAN", "starting_structure": "a calculated one from the Materials Project"}, "ground_state": {"method": "r²SCAN", "program": "our DFT code", "energy_above_hull_meV_per_atom": 47, "band_gap_eV": 1.64, "magnetic_order": "none"}, "notes_on_the_results": {"notes": ["No value is given.", "In r²SCAN a phonon branch is imaginary or nearly so between the wave vectors that were calculated.", "Either the crystal is close to a distortion or the interpolation fails, and harmonic averages can't be trusted.", "The run's numbers follow all the same, and may be far off.", "Relaxed again for the vibrations, in the same cell, the atoms move by up to 0.01 Å.", "At a fixed lattice, zero-point motion moves the valence edge (at a point near k = (0.33, 0.02, −0.11)) by +204 meV and the conduction edge (at a point near k = (0.9, 0, −0.2)) by −165, and so the gap by −369.", "At 300 K these are +240, −177 and −416 meV.", "For comparison, the long-range field of polar phonons alone would bind a hole by 166 meV (α = 2, with ⟨√m⟩² = 2 electron masses), and an electron by 159 meV (α = 1.9, with ⟨√m⟩² = 1.9 electron masses).", "That is Fröhlich's αħω, with ε∞ = 7.9, ε₀ = 72.9 and a mean polar phonon of 84 meV.", "The phonons' mean energy is 53 meV.", "The atoms' root mean square displacements along one axis at 0 and 300 K are, in pm: O 5.5 and 8.1; V 3.7 and 6.8.", "The crystal distorts, or has imaginary modes at rest or under a slight strain, in the learned potential PET-OMAD, which relaxes the structure in place of DFT.", "The thermal expansion is left out, since in the learned potential PET-MAD, which relaxes the structure in place of DFT, the crystal's phonons, averaged over its pulls and pushes, have an imaginary mode of 69i cm⁻¹.", "It may be unstable, or turn so under a slight strain, but a potential can also invent such a mode.", "Without the expansion there are no totals.", "At a fixed lattice, the gap changes by −0.318 meV/K near 300 K.", "None of these shifts is settled.", "Halving that mesh moves the shifts at 0 and 300 K by 1 and 4 meV, and the slope by 0.02 meV/K.", "Some phonons come out imaginary or next to zero from the interpolation, and the imaginary ones are left out.", "In VASP's runs for the vibrations, the gap between the wave vectors of the ground state's edges is 1.57 eV before any shift.", "The remaining notes are on the crystal's structure and ground state.", "The crystal lies 47 meV per atom above another structure of this formula, one from our own calculations in space group P4/nmm."]}, "run_times": {"this_property": ["Our DFT code, r²SCAN single point (14 atoms, 120 k-points): 8 s on 4 vCPUs (Intel Xeon).", "Our DFT code, r²SCAN DFPT permittivity and Born charges with their ground state (14 atoms, 120 k-points, 288-point k-mesh for the field's response in a reduced basis): 1.7 min on 16 vCPUs (Intel Xeon).", "The learned potential PET-OMAD, relaxation, and quasi-harmonic phonons in supercells (14-atom unit cell): 3.5 min on 4 vCPUs (AMD EPYC).", "The learned potential PET-MAD, relaxation, and quasi-harmonic phonons in supercells (14-atom unit cell): 4.5 min on 4 vCPUs (AMD EPYC).", "Our DFT code, r²SCAN single point with band energies, 2 runs (14 atoms, 64 k-points, bands at 1 k-point): 7 to 8 s each on 4 vCPUs (Intel Xeon)."]}}